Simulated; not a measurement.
{"fragment": "Cu(hfac)2", "formula": "CuC10H2O4F12", "covered_by": "H*, 20 in the cell, or 10.9 a nm²", "abbreviations": {"hfac": "hexafluoroacetylacetonate, C5HO2F6"}, "face": "θ-CuAl₂(001)", "about": "Part of a network of reactions for the thermal atomic layer deposition of CuAl2 on itself. The slab was cut from the crystal at rev-vdW-DF2's lattice (a = 6.044, c = 4.870 Å), and is 7.1 Å thick, with its lowest 55% of atoms held and Al outermost. In rev-vdW-DF2 it had the lowest surface energy of 29 endings of 9 low-index faces that aren't polar, each in its smallest cell, at chemical potentials midway between those of the film's equilibria with its two neighbouring solids. In rev-vdW-DF2's tests of this slab with Cl, CO and an adatom, a finer k-mesh than the energies' moved an energy of adsorption by up to 0.07 eV (5.8%), a wider cell (where the site was the same) by 0.02 eV (1.8%), and more held layers by 0.10 eV (8.0%), where the percentages are of those energies' mean size. The film is taken to be this form of the crystal, though it may grow in another, or be amorphous.", "method": "Plane-wave PAW DFT in our DFT code. rev-vdW-DF2 made the structures and vibrations, from starts that learned potentials proposed, and r²SCAN+rVV10, optB88-vdW and RPBE are single points on those structures. optB88-vdW is close kin to rev-vdW-DF2, so their agreement shows little. RPBE has no dispersion, so it binds large fragments too weakly, to the slab and to each other. A star marks what is adsorbed. Energies are electronic, with no zero-point energy unless they say so. PET-MAD ran with D3 dispersion. The slab is Al80Cu30, with its lowest 60 atoms held, in a cell of 1.83 nm² by 25 Å, with a dipole correction. Its k-mesh is 2×2 shifted for structures and 3×3 for energies, which are extrapolated from a Gaussian smearing of 0.2 eV. Each energy had a search for lower electronic states. rev-vdW-DF2's also tested for a magnet, and the other methods have spin only where it found one. In a bond or a structure the slab's atoms are marked (s) and the layer's (l), and z is from the slab's highest atom under the layer alone. Atoms count as bonded within 1.22 times the sum of their covalent radii plus 0.1 Å, and hollows of different stacking aren't told apart. Wavenumbers are with the slab held still, so by the reduced mass the stretch of a bond to one of its atoms is too low, by up to about half where that atom is much the lighter. The layer is held still too, so the stretch of a heavy atom's bond to one of its light atoms can be several times too low. The layer's copies are spectators, and whatever the equation names is added to them. Every structure has that same count, which stay whole on the slab but are arranged anew, and its energy is taken against the layer alone, as its own search arranged it, which needn't be the lowest way. What is added can squeeze the spectators into the rest of a small cell, which can cost more than on a wide face at this coverage. Only a metal atom that is added, bare or in a complex, may bond to spectators, and not if one of its ligands is their like. Any other bond to one counts as another species, and so as another step. Whether such a layer would form, or last at a process's temperature, isn't tested here.", "the_layer_alone_in_rev-vdW-DF2": {"copies_by_their_bonds": {"H to 1 Al": 10, "H to 2 Al": 10}}, "known_errors": ["Against 9 binding energies of H, O and small molecules on Ru, Rh and Ir, derived from measurements, the mean absolute error was 0.33 eV (29% of the mean size) in rev-vdW-DF2, 0.49 (43%) in r²SCAN+rVV10, 0.33 (29%) in optB88-vdW and 0.29 (25%) in RPBE. In rev-vdW-DF2, all of them were too strong. RPBE's error is mostly that of NH₃ and two alkanes, which it binds too weakly or not at all. In rev-vdW-DF2, 7 differences between them of over 0.2 eV (0.61 on average) were 25% off, and 100% had the right sign. So rev-vdW-DF2 missed our pass mark (0.2 eV and 25%, with differences under 50% off and 85% right in sign). Trends between faces are barely tested. No measured case had a halogen, a precursor or a large ligand, or was on Mo or a compound.", "In all 26 whole reactions that were checked against tabulated enthalpies (of metal halides, carbonyls and RuO₄), all four methods put the way from the gaseous precursor to the film too far uphill, by a mean 1.6 to 1.9 eV a molecule (47% to 57% of the mean size). Their spread doesn't show this error, and how it's shared among the steps is unknown.", "That check is of clean faces. Among spectators only two values were checked, water's binding among O on Ru and CO's barrier to burning among O on Rh (with 0.44 of a layer, against the measured 0.5), and the mean absolute error was 0.18 eV (20% of the mean size) in rev-vdW-DF2, 0.33 (37%) in r²SCAN+rVV10, 0.18 (21%) in optB88-vdW and 0.27 (30%) in RPBE. These are too few for a pass.", "A lower arrangement may exist. A fragment that is no step's reactant has seldom had such a start.", "Of 161 random states and tops on covered faces, a search twice as long from another seed found one lower by over 0.1 eV for 29 (18%), by 1.12 eV at most, and only a higher one for 25. It found one for 1 of the 2 that had none.", "In 14 random cases with no spin in the narrower cells, VASP's r²SCAN+rVV10 gave the saddles' heights over their two ends within 0.008 eV of this program's on average (1.0% of their mean size), and 0.04 eV at worst."], "search": "The learned potential PET-MAD relaxed 112 starts, and then 96 changes to the lowest. The starts brought the free molecule down onto the layer or into a hole in it, or took its poses from the clean face, so a lower form may lie behind a barrier. Some were set aside, as it broke up (21 starts); one of the slab's atoms left its site (2 starts). Another learned potential relaxed the lowest again. DFT relaxed 4 of the proposed structures.", "reaction": "Cu(hfac)2(g) → Cu(hfac)2*", "its_energy_eV": {"covered": {"rev-vdW-DF2": -4.78, "r²SCAN+rVV10": -4.98, "optB88-vdW": -5.35, "RPBE": -1.01, "range": "4.34 eV, 108% of their mean size (0.57 eV without RPBE)", "signs": "agree"}, "clean": {"rev-vdW-DF2": -6.16, "r²SCAN+rVV10": -6.5, "optB88-vdW": -6.59, "RPBE": -3.28}}, "rise_from_the_clean_face_eV": {"rev-vdW-DF2": 1.38, "r²SCAN+rVV10": 1.52, "optB88-vdW": 1.25, "RPBE": 2.27, "range": "1.02 eV, 64% of their mean size (0.27 eV without RPBE)", "signs": "agree"}, "entrance": "PET-MAD pressed the molecule through the layer onto the slab and lifted it off in several ways, and DFT relaxed only the highest point of the lowest one or two, with the height of its centre held and springs that keep its bonds from stretching far, which can raise it. A point whose layer then moved by over 0.8 Å is passed over, so the easiest way in may be lower. It lay 3.2 Å from the slab, and at -0.57 eV against the free molecule in rev-vdW-DF2. So no clear barrier over the gas was seen, but the potential may hide one further in.", "in_rev-vdW-DF2": {"bonded": "Cu to 3 Al and 1 Cu; O to 1 Al (×3); C to 1 Al (×2); F to 1 Al; O to 2 Al; Cu to a spectator's H", "bonded_on_the_clean_face": "Cu to 4 Al and 1 Cu; O to 1 Al (×3); C to 1 Al (×2); F to 1 Al; O to 2 Al", "bonds_to_the_slab_Å": {"Cu1–Al(s)": [2.38, 2.6, 2.75], "Cu1–Cu(s)": [2.54], "O2–Al(s)": [1.81], "C6–Al(s)": [2.08], "O7–Al(s)": [1.75], "F10–Al(s)": [2.25], "O16–Al(s)": [1.81], "C20–Al(s)": [2.09], "O21–Al(s)": [1.85, 1.89]}, "own_bonds_Å": {"Cu1–O2": 2.13, "O2–C3": 1.35, "C3–C4": 1.34, "C4–C6": 1.49, "C6–O7": 1.42, "C6–C8": 1.52, "C8–F9": 1.34, "C8–F10": 1.42, "C8–F11": 1.34, "C3–C12": 1.51, "C12–F13": 1.34, "C12–F14": 1.38, "C12–F15": 1.35, "Cu1–O16": 2.18, "O16–C17": 1.36, "C17–C18": 1.34, "C18–C20": 1.48, "C20–O21": 1.5, "C20–C22": 1.52, "C22–F23": 1.39, "C22–F24": 1.35, "C22–F25": 1.34, "C17–C26": 1.51, "C26–F27": 1.38, "C26–F28": 1.35, "C26–F29": 1.35}, "bader_charge_e": -4.76, "bader_charges_e": {"Cu1": 0.27, "O2": -1.33, "C3": 0.56, "C4": -0.03, "C6": 0.02, "O7": -1.34, "C8": 1.67, "F9": -0.64, "F10": -0.68, "F11": -0.62, "C12": 1.72, "F13": -0.63, "F14": -0.63, "F15": -0.62, "O16": -1.33, "C17": 0.57, "C18": -0.02, "C20": -0.12, "O21": -1.41, "C22": 1.71, "F23": -0.67, "F24": -0.62, "F25": -0.63, "C26": 1.73, "F27": -0.63, "F28": -0.62, "F29": -0.63}, "work_function_eV": {"the_layer_alone": 5.17, "with_it": 5.26}, "to_the_nearest_spectators_Å": ["Cu1–H(l) 1.70", "F10–H(l) 2.29", "O16–H(l) 2.42"], "structure_Å": "Cu1 0.00 0.00 1.18; O2 1.95 -0.74 1.61; C3 2.98 -0.51 2.46; C4 3.75 0.59 2.49; H5 4.59 0.61 3.19; C6 3.59 1.77 1.60; O7 2.28 1.94 1.08; C8 3.89 3.01 2.43; F9 5.16 3.07 2.85; F10 3.65 4.18 1.67; F11 3.08 3.15 3.50; C12 3.23 -1.70 3.36; F13 4.26 -1.51 4.21; F14 3.53 -2.81 2.59; F15 2.14 -2.02 4.08; O16 -1.90 0.99 1.55; C17 -2.73 1.56 2.46; C18 -3.03 2.86 2.49; H19 -3.76 3.22 3.21; C20 -2.46 3.89 1.60; O21 -1.31 3.41 0.76; C22 -1.85 4.96 2.51; F23 -0.99 5.77 1.78; F24 -1.08 4.44 3.49; F25 -2.78 5.74 3.07; C26 -3.44 0.55 3.34; F27 -4.38 -0.13 2.61; F28 -2.58 -0.37 3.83; F29 -4.08 1.12 4.37; Cu(s) 0.02 0.50 -1.31; Al(s) -1.70 1.76 -0.08; Al(s) -1.26 -1.47 -0.19; Al(s) 2.00 -0.93 -0.19; Al(s) 4.74 1.43 -0.09; Al(s) 1.60 2.17 -0.51; Al(s) 3.77 4.69 -0.52; Al(s) -3.70 4.27 -0.04; Al(s) -0.80 4.67 -0.51; H(l) -0.69 -1.53 1.41; H(l) 3.94 6.05 0.40; H(l) -2.81 -0.96 0.44"}, "doubts": ["Some of these results are doubtful; see the notes after them."], "notes_on_the_results": {"doubts": ["Cu(hfac)2*, with the layer, moves an atom of the slab by about 1.39 Å, so it doesn't simply lie on the face as that was cut.", "On PET-MAD 22 of 112 starts of Cu(hfac)2* broke up, so it may split where it reaches the slab, as most of those starts put it in a ready hole in the layer. Its state is only the lowest that stayed whole.", "On PET-MAD 41 of 112 starts of Cu(hfac)2* on the clean face broke up, so it may split as it lands. Its state is only the lowest that stayed whole."]}, "run_times": ["a search for a fragment's layers with the learned potential PET-MAD (153 atoms): 3,264 s on 16 vCPUs (AMD EPYC).", "anneals by molecular dynamics, and relaxations with a learned potential, and not DFT (130 atoms): 101 s on one shared H100.", "relaxations with a learned potential, and not DFT, 2 runs (130 to 159 atoms): 2 s each on one shared H100.", "rev-vdW-DF2 relaxation of a slab in our DFT code, 9 runs (130 to 159 atoms): 59 to 1,013 s each on 16 vCPUs (AMD EPYC, Intel Xeon).", "rev-vdW-DF2 single point on a slab in our DFT code, with a search for lower electronic states, 6 runs (130 to 159 atoms): 26 to 371 s each on 16 vCPUs (AMD EPYC, Intel Xeon).", "a search for a fragment's poses with the learned potential PET-MAD (139 atoms): 3,090 s on 16 vCPUs (AMD EPYC).", "a search for a fragment's poses among spectators with the learned potential PET-MAD (159 atoms): 3,767 s on 16 vCPUs (AMD EPYC).", "r²SCAN+rVV10 single point on a slab in our DFT code, with a search for lower electronic states, 3 runs (130 to 159 atoms): 163 to 384 s each on 16 vCPUs (AMD EPYC, Intel Xeon).", "optB88-vdW single point on a slab in our DFT code, with a search for lower electronic states, 3 runs (130 to 159 atoms): 66 to 109 s each on 16 vCPUs (AMD EPYC, Intel Xeon).", "RPBE single point on a slab in our DFT code, with a search for lower electronic states, 3 runs (130 to 159 atoms): 49 to 104 s each on 16 vCPUs (AMD EPYC, Intel Xeon).", "rev-vdW-DF2 force constants of an adsorbate by finite differences in our DFT code, 5 runs (159 atoms): 752 to 1,496 s each on 16 vCPUs (AMD EPYC, Intel Xeon).", "rev-vdW-DF2 relaxation with a molecule's height held in our DFT code, with the learned potential PET-MAD choosing the steps, 2 runs (159 atoms): 483 to 2,048 s each on 16 vCPUs (AMD EPYC, Intel Xeon).", "rev-vdW-DF2 single point on a slab in our DFT code, with a search for lower electronic states (159 atoms): 501 s on 32 vCPUs (Intel Xeon).", "r²SCAN+rVV10 single point on a slab in our DFT code, with a search for lower electronic states (159 atoms): 406 s on 32 vCPUs (AMD EPYC).", "optB88-vdW single point on a slab in our DFT code, with a search for lower electronic states (159 atoms): 253 s on 32 vCPUs (AMD EPYC).", "RPBE single point on a slab in our DFT code, with a search for lower electronic states (159 atoms): 203 s on 32 vCPUs (AMD EPYC)."]}